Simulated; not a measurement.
{"series": "Ions by the loss of OMe from SiHₙ(OMe), in the gas", "what_changes": "the number of H ligands, n", "about": "These values are gathered from the members' own records, and the series may have further members that aren't given here. A pair of members is compared in the methods that have both. The methods disagree on it if two put it in opposite orders, each by more than any stated margin, and it's otherwise too close to tell if one is within that margin. Signs are counted likewise. A percentage is null where the mean size is within the margin. Agreement between methods doesn't show that they're right.", "quantities": [{"quantity": "the threshold at 0 K of dissociative attachment, with the electron on what is lost, in eV", "methods_and_checks": ["A threshold is the least energy that an electron has to bring for the parts at rest, with no barrier or resonance calculated, and a negative one means that the step gives out energy. Single points in PySCF, in a triple-zeta basis with diffuse functions (quadruple zeta for CCSD(T)), on ωB97X-D3(BJ) structures, with a shared spin–orbit shift and, unless the value is vertical, zero-point energy. A member may never have been made. Each ion has the lowest form that any start reached. Other isomers weren't searched for, and may lie lower. Thresholds of attachment aren't checked against measurements."], "members": [{"member": "e⁻ + Si(OMe) → Si + OCH3⁻", "ωB97M-V": 3.08, "PBE0-D3(BJ)": 3.0, "r²SCAN-D4": 2.98, "B2GP-PLYP-D3(BJ)": 3.04, "CCSD(T)": 3.0}, {"member": "e⁻ + SiH(OMe) → SiH + OCH3⁻", "ωB97M-V": 3.2, "PBE0-D3(BJ)": 3.04, "r²SCAN-D4": 3.01, "B2GP-PLYP-D3(BJ)": 3.13, "CCSD(T)": 3.14}, {"member": "e⁻ + SiH2(OMe) → SiH2 + OCH3⁻", "ωB97M-V": 2.09, "PBE0-D3(BJ)": 2.34, "r²SCAN-D4": 2.45, "B2GP-PLYP-D3(BJ)": 2.3, "CCSD(T)": 2.18}, {"member": "e⁻ + SiH3(OMe) → SiH3 + OCH3⁻", "ωB97M-V": 3.22, "PBE0-D3(BJ)": 3.02, "r²SCAN-D4": 2.95, "B2GP-PLYP-D3(BJ)": 3.19, "CCSD(T)": 3.19}], "agreement": {"margin": 0.05, "all methods": {"on_each_member's_sign": {"agree": 4, "disagree": 0}, "on_each_pair's_order": {"agree": 3, "disagree": 1, "too_close_to_tell": 2}}, "PBE0-D3(BJ) against ωB97M-V": {"on_each_member's_sign": {"agree": 4, "disagree": 0}, "on_each_pair's_order": {"agree": 3, "disagree": 0, "too_close_to_tell": 3}, "mean_difference": -0.0475, "mean_absolute_difference_as_percent_of_the_mean_size": 6.0, "mean_absolute_difference_in_changes_between_members_as_percent_of_their_mean_size": 40.7}, "r²SCAN-D4 against ωB97M-V": {"on_each_member's_sign": {"agree": 4, "disagree": 0}, "on_each_pair's_order": {"agree": 3, "disagree": 0, "too_close_to_tell": 3}, "mean_difference": -0.05, "mean_absolute_difference_as_percent_of_the_mean_size": 7.9, "mean_absolute_difference_in_changes_between_members_as_percent_of_their_mean_size": 56.4}, "B2GP-PLYP-D3(BJ) against ωB97M-V": {"on_each_member's_sign": {"agree": 4, "disagree": 0}, "on_each_pair's_order": {"agree": 5, "disagree": 0, "too_close_to_tell": 1}, "mean_difference": 0.0175, "mean_absolute_difference_as_percent_of_the_mean_size": 3.0, "mean_absolute_difference_in_changes_between_members_as_percent_of_their_mean_size": 24.2}, "CCSD(T) against ωB97M-V": {"on_each_member's_sign": {"agree": 4, "disagree": 0}, "on_each_pair's_order": {"agree": 5, "disagree": 0, "too_close_to_tell": 1}, "mean_difference": -0.02, "mean_absolute_difference_as_percent_of_the_mean_size": 2.2, "mean_absolute_difference_in_changes_between_members_as_percent_of_their_mean_size": 15.4}}}, {"quantity": "the threshold at 0 K of dissociative ionisation, in eV", "methods_and_checks": ["A threshold is the least energy that an electron has to bring for the parts at rest, with no barrier or resonance calculated, and a negative one means that the step gives out energy. Single points in PySCF, in a triple-zeta basis with diffuse functions (quadruple zeta for CCSD(T)), on ωB97X-D3(BJ) structures, with a shared spin–orbit shift and, unless the value is vertical, zero-point energy. A member may never have been made. Each ion has the lowest form that any start reached. Other isomers weren't searched for, and may lie lower. The check that follows covers only the members that are marked as within it. On 16 measured thresholds of dissociative ionisation (of halomethanes, three hydrides and three carbonyls), ωB97M-V is off by a mean of 0.25 eV (2.1%), which passes the limit of 3% that was set beforehand, as do its trends."], "members": [{"member": "e⁻ + Si(OMe) → Si⁺ + OCH3 + 2 e⁻", "ωB97M-V": 12.44, "PBE0-D3(BJ)": 12.57, "r²SCAN-D4": 12.66, "B2GP-PLYP-D3(BJ)": 12.54, "CCSD(T)": 12.66}, {"member": "e⁻ + SiH(OMe) → SiH⁺ + OCH3 + 2 e⁻", "ωB97M-V": 12.39, "PBE0-D3(BJ)": 12.49, "r²SCAN-D4": 12.6, "B2GP-PLYP-D3(BJ)": 12.5, "CCSD(T)": 12.6}, {"member": "e⁻ + SiH2(OMe) → SiH2⁺ + OCH3 + 2 e⁻", "ωB97M-V": 12.6, "PBE0-D3(BJ)": 12.65, "r²SCAN-D4": 12.7, "B2GP-PLYP-D3(BJ)": 12.7, "CCSD(T)": 12.83}, {"member": "e⁻ + SiH3(OMe) → SiH3⁺ + OCH3 + 2 e⁻", "ωB97M-V": 12.66, "PBE0-D3(BJ)": 12.62, "r²SCAN-D4": 12.68, "B2GP-PLYP-D3(BJ)": 12.71, "CCSD(T)": 12.83}], "agreement": {"margin": 0.05, "all methods": {"on_each_member's_sign": {"agree": 4, "disagree": 0}, "on_each_pair's_order": {"agree": 2, "disagree": 0, "too_close_to_tell": 4}}, "PBE0-D3(BJ) against ωB97M-V": {"on_each_member's_sign": {"agree": 4, "disagree": 0}, "on_each_pair's_order": {"agree": 3, "disagree": 0, "too_close_to_tell": 3}, "mean_difference": 0.06, "mean_absolute_difference_as_percent_of_the_mean_size": 0.6, "mean_absolute_difference_in_changes_between_members_as_percent_of_their_mean_size": 57.7}, "r²SCAN-D4 against ωB97M-V": {"on_each_member's_sign": {"agree": 4, "disagree": 0}, "on_each_pair's_order": {"agree": 2, "disagree": 0, "too_close_to_tell": 4}, "mean_difference": 0.137, "mean_absolute_difference_as_percent_of_the_mean_size": 1.1, "mean_absolute_difference_in_changes_between_members_as_percent_of_their_mean_size": 73.2}, "B2GP-PLYP-D3(BJ) against ωB97M-V": {"on_each_member's_sign": {"agree": 4, "disagree": 0}, "on_each_pair's_order": {"agree": 4, "disagree": 0, "too_close_to_tell": 2}, "mean_difference": 0.09, "mean_absolute_difference_as_percent_of_the_mean_size": 0.7, "mean_absolute_difference_in_changes_between_members_as_percent_of_their_mean_size": 18.6}, "CCSD(T) against ωB97M-V": {"on_each_member's_sign": {"agree": 4, "disagree": 0}, "on_each_pair's_order": {"agree": 4, "disagree": 0, "too_close_to_tell": 2}, "mean_difference": 0.208, "mean_absolute_difference_as_percent_of_the_mean_size": 1.7, "mean_absolute_difference_in_changes_between_members_as_percent_of_their_mean_size": 19.6}}}, {"quantity": "the threshold at 0 K of dissociative attachment, with the electron on what remains, in eV", "methods_and_checks": ["A threshold is the least energy that an electron has to bring for the parts at rest, with no barrier or resonance calculated, and a negative one means that the step gives out energy. Single points in PySCF, in a triple-zeta basis with diffuse functions (quadruple zeta for CCSD(T)), on ωB97X-D3(BJ) structures, with a shared spin–orbit shift and, unless the value is vertical, zero-point energy. A member may never have been made. Each ion has the lowest form that any start reached. Other isomers weren't searched for, and may lie lower. Thresholds of attachment aren't checked against measurements."], "members": [{"member": "e⁻ + Si(OMe) → Si⁻ + OCH3", "ωB97M-V": 3.26, "PBE0-D3(BJ)": 2.93, "r²SCAN-D4": 2.84, "B2GP-PLYP-D3(BJ)": 3.29, "CCSD(T)": 3.14}, {"member": "e⁻ + SiH(OMe) → SiH⁻ + OCH3", "ωB97M-V": 3.53, "PBE0-D3(BJ)": 3.07, "r²SCAN-D4": 2.94, "B2GP-PLYP-D3(BJ)": 3.49, "CCSD(T)": 3.43}, {"member": "e⁻ + SiH2(OMe) → SiH2⁻ + OCH3", "ωB97M-V": 2.58, "PBE0-D3(BJ)": 2.47, "r²SCAN-D4": 2.46, "B2GP-PLYP-D3(BJ)": 2.78, "CCSD(T)": 2.65}, {"member": "e⁻ + SiH3(OMe) → SiH3⁻ + OCH3", "ωB97M-V": 3.24, "PBE0-D3(BJ)": 3.08, "r²SCAN-D4": 3.07, "B2GP-PLYP-D3(BJ)": 3.45, "CCSD(T)": 3.36}], "agreement": {"margin": 0.05, "all methods": {"on_each_member's_sign": {"agree": 4, "disagree": 0}, "on_each_pair's_order": {"agree": 4, "disagree": 1, "too_close_to_tell": 1}}, "PBE0-D3(BJ) against ωB97M-V": {"on_each_member's_sign": {"agree": 4, "disagree": 0}, "on_each_pair's_order": {"agree": 4, "disagree": 0, "too_close_to_tell": 2}, "mean_difference": -0.265, "mean_absolute_difference_as_percent_of_the_mean_size": 8.4, "mean_absolute_difference_in_changes_between_members_as_percent_of_their_mean_size": 42.5}, "r²SCAN-D4 against ωB97M-V": {"on_each_member's_sign": {"agree": 4, "disagree": 0}, "on_each_pair's_order": {"agree": 4, "disagree": 1, "too_close_to_tell": 1}, "mean_difference": -0.325, "mean_absolute_difference_as_percent_of_the_mean_size": 10.3, "mean_absolute_difference_in_changes_between_members_as_percent_of_their_mean_size": 57.8}, "B2GP-PLYP-D3(BJ) against ωB97M-V": {"on_each_member's_sign": {"agree": 4, "disagree": 0}, "on_each_pair's_order": {"agree": 4, "disagree": 0, "too_close_to_tell": 2}, "mean_difference": 0.1, "mean_absolute_difference_as_percent_of_the_mean_size": 3.8, "mean_absolute_difference_in_changes_between_members_as_percent_of_their_mean_size": 32.1}, "CCSD(T) against ωB97M-V": {"on_each_member's_sign": {"agree": 4, "disagree": 0}, "on_each_pair's_order": {"agree": 5, "disagree": 0, "too_close_to_tell": 1}, "mean_difference": -0.0075, "mean_absolute_difference_as_percent_of_the_mean_size": 3.3, "mean_absolute_difference_in_changes_between_members_as_percent_of_their_mean_size": 31.0}}}]}